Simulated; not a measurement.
{"series": "on β-Si₃N₄(0001) with 6.0 NH₂ and 6.0 NH per nm²: HfCl₄ loses one Cl after another, the first as it arrives from the gas", "what_changes": "the number of ligands already lost", "about": "These values are gathered from the members' own records, and the series may have further members that aren't given here. A pair of members is compared in the methods that have both. The methods disagree on it if two put it in opposite orders, each by more than any stated margin, and it's otherwise too close to tell if one is within that margin. Signs are counted likewise. A percentage is null where the mean size is within the margin. Agreement between methods doesn't show that they're right.", "quantities": [{"quantity": "the barrier from the lowest earlier minimum on the surface to the saddle, in eV", "methods_and_checks": ["Plane-wave PAW DFT on slabs in the DFT code, with no zero-point terms. A learned potential proposed the structures, r²SCAN+rVV10 converged them, and any other method is a single point on those. This sort of step missed our check against measurements. Against 4 measured apparent activation energies, of silanes with silica's OH and of water with Al–CH₃, with zero-point terms added, r²SCAN+rVV10 was off by 0.27 eV on average (31% of their mean size), and too low in 2. On the same structures the error was 0.26 eV (30%) in HSE06-D3(BJ), 0.28 eV (33%) in rev-vdW-DF2, 0.48 eV (56%) in RPBE. Of 5 differences over 0.3 eV between those cases, r²SCAN+rVV10 had the right sign in 3, and was off by 0.45 eV (55%) on average. One reference was measured in supercritical CO₂, and one is our slope through two measured rates. No barrier of a metal precursor, or on a nitride, was checked. As a rough test of energies, one molecule's ligand exchanges in r²SCAN+rVV10 released this share of a whole cycle's measured heat, which includes the film's condensation: 72% for Al₂O₃. RPBE has no dispersion term, so can put a state that dispersion binds, as it does a large adsorbed molecule, far too high. The methods' agreement is therefore also counted without it."], "members": [{"member": "0", "note": "Its own record lists a doubt. A deeper minimum, in which a bond had already parted, isn't counted. Its largest rise ends at a product far above its lowest. ", "r²SCAN+rVV10": 0.9, "HSE06-D3(BJ)": 0.89, "rev-vdW-DF2": 0.92, "RPBE": 1.26, "ωB97M-V": 0.83}, {"member": "1", "r²SCAN+rVV10": 1.23, "HSE06-D3(BJ)": 1.25, "rev-vdW-DF2": 1.14, "RPBE": 0.95, "ωB97M-V": 1.26}], "agreement": {"margin": 0.03, "all methods but RPBE": {"on_each_member's_sign": {"agree": 2, "disagree": 0}, "on_each_pair's_order": {"agree": 1, "disagree": 0}}, "all methods": {"on_each_member's_sign": {"agree": 2, "disagree": 0}, "on_each_pair's_order": {"agree": 0, "disagree": 1}}, "HSE06-D3(BJ) against r²SCAN+rVV10": {"on_each_member's_sign": {"agree": 2, "disagree": 0}, "on_each_pair's_order": {"agree": 1, "disagree": 0}, "mean_difference": 0.005, "mean_absolute_difference_as_percent_of_the_mean_size": 1.4, "mean_absolute_difference_in_changes_between_members_as_percent_of_their_mean_size": 9.1}, "rev-vdW-DF2 against r²SCAN+rVV10": {"on_each_member's_sign": {"agree": 2, "disagree": 0}, "on_each_pair's_order": {"agree": 1, "disagree": 0}, "mean_difference": -0.035, "mean_absolute_difference_as_percent_of_the_mean_size": 5.2, "mean_absolute_difference_in_changes_between_members_as_percent_of_their_mean_size": 33.3}, "ωB97M-V against r²SCAN+rVV10": {"on_each_member's_sign": {"agree": 2, "disagree": 0}, "on_each_pair's_order": {"agree": 1, "disagree": 0}, "mean_difference": -0.02, "mean_absolute_difference_as_percent_of_the_mean_size": 4.7, "mean_absolute_difference_in_changes_between_members_as_percent_of_their_mean_size": 30.3}, "RPBE against r²SCAN+rVV10": {"on_each_member's_sign": {"agree": 2, "disagree": 0}, "on_each_pair's_order": {"agree": 0, "disagree": 1}, "mean_difference": 0.04, "mean_absolute_difference_as_percent_of_the_mean_size": 30.0, "mean_absolute_difference_in_changes_between_members_as_percent_of_their_mean_size": 193.9}}}, {"quantity": "the largest rise on the whole way from the reactants to the products, any desorption included, in eV", "methods_and_checks": ["Plane-wave PAW DFT on slabs in the DFT code, with no zero-point terms. A learned potential proposed the structures, r²SCAN+rVV10 converged them, and any other method is a single point on those. This sort of step missed our check against measurements. Against 4 measured apparent activation energies, of silanes with silica's OH and of water with Al–CH₃, with zero-point terms added, r²SCAN+rVV10 was off by 0.27 eV on average (31% of their mean size), and too low in 2. On the same structures the error was 0.26 eV (30%) in HSE06-D3(BJ), 0.28 eV (33%) in rev-vdW-DF2, 0.48 eV (56%) in RPBE. Of 5 differences over 0.3 eV between those cases, r²SCAN+rVV10 had the right sign in 3, and was off by 0.45 eV (55%) on average. One reference was measured in supercritical CO₂, and one is our slope through two measured rates. No barrier of a metal precursor, or on a nitride, was checked. As a rough test of energies, one molecule's ligand exchanges in r²SCAN+rVV10 released this share of a whole cycle's measured heat, which includes the film's condensation: 72% for Al₂O₃. RPBE has no dispersion term, so can put a state that dispersion binds, as it does a large adsorbed molecule, far too high. The methods' agreement is therefore also counted without it."], "members": [{"member": "0", "note": "Its own record lists a doubt. A deeper minimum, in which a bond had already parted, isn't counted. Its largest rise ends at a product far above its lowest. ", "r²SCAN+rVV10": 1.14, "HSE06-D3(BJ)": 1.12, "rev-vdW-DF2": 1.09, "RPBE": 1.26, "ωB97M-V": 1.01}, {"member": "1", "r²SCAN+rVV10": 1.55, "HSE06-D3(BJ)": 1.57, "rev-vdW-DF2": 1.42, "RPBE": 0.95, "ωB97M-V": 1.56}], "agreement": {"margin": 0.03, "all methods but RPBE": {"on_each_member's_sign": {"agree": 2, "disagree": 0}, "on_each_pair's_order": {"agree": 1, "disagree": 0}}, "all methods": {"on_each_member's_sign": {"agree": 2, "disagree": 0}, "on_each_pair's_order": {"agree": 0, "disagree": 1}}, "HSE06-D3(BJ) against r²SCAN+rVV10": {"on_each_member's_sign": {"agree": 2, "disagree": 0}, "on_each_pair's_order": {"agree": 1, "disagree": 0}, "mean_difference": 0.0, "mean_absolute_difference_as_percent_of_the_mean_size": 1.5, "mean_absolute_difference_in_changes_between_members_as_percent_of_their_mean_size": 9.8}, "rev-vdW-DF2 against r²SCAN+rVV10": {"on_each_member's_sign": {"agree": 2, "disagree": 0}, "on_each_pair's_order": {"agree": 1, "disagree": 0}, "mean_difference": -0.09, "mean_absolute_difference_as_percent_of_the_mean_size": 6.7, "mean_absolute_difference_in_changes_between_members_as_percent_of_their_mean_size": 19.5}, "ωB97M-V against r²SCAN+rVV10": {"on_each_member's_sign": {"agree": 2, "disagree": 0}, "on_each_pair's_order": {"agree": 1, "disagree": 0}, "mean_difference": -0.06, "mean_absolute_difference_as_percent_of_the_mean_size": 5.2, "mean_absolute_difference_in_changes_between_members_as_percent_of_their_mean_size": 34.1}, "RPBE against r²SCAN+rVV10": {"on_each_member's_sign": {"agree": 2, "disagree": 0}, "on_each_pair's_order": {"agree": 0, "disagree": 1}, "mean_difference": -0.24, "mean_absolute_difference_as_percent_of_the_mean_size": 26.8, "mean_absolute_difference_in_changes_between_members_as_percent_of_their_mean_size": 175.6}}}, {"quantity": "the reaction energy, in eV", "methods_and_checks": ["Plane-wave PAW DFT on slabs in the DFT code, with no zero-point terms. A learned potential proposed the structures, r²SCAN+rVV10 converged them, and any other method is a single point on those. This sort of step missed our check against measurements. Against 4 measured apparent activation energies, of silanes with silica's OH and of water with Al–CH₃, with zero-point terms added, r²SCAN+rVV10 was off by 0.27 eV on average (31% of their mean size), and too low in 2. On the same structures the error was 0.26 eV (30%) in HSE06-D3(BJ), 0.28 eV (33%) in rev-vdW-DF2, 0.48 eV (56%) in RPBE. Of 5 differences over 0.3 eV between those cases, r²SCAN+rVV10 had the right sign in 3, and was off by 0.45 eV (55%) on average. One reference was measured in supercritical CO₂, and one is our slope through two measured rates. No barrier of a metal precursor, or on a nitride, was checked. As a rough test of energies, one molecule's ligand exchanges in r²SCAN+rVV10 released this share of a whole cycle's measured heat, which includes the film's condensation: 72% for Al₂O₃. RPBE has no dispersion term, so can put a state that dispersion binds, as it does a large adsorbed molecule, far too high. The methods' agreement is therefore also counted without it."], "members": [{"member": "0", "note": "Its own record lists a doubt. A deeper minimum, in which a bond had already parted, isn't counted. Its largest rise ends at a product far above its lowest. ", "r²SCAN+rVV10": -0.71, "HSE06-D3(BJ)": -1.01, "rev-vdW-DF2": -0.51, "RPBE": 0.59, "ωB97M-V": -0.94}, {"member": "1", "r²SCAN+rVV10": 1.55, "HSE06-D3(BJ)": 1.57, "rev-vdW-DF2": 1.42, "RPBE": 0.91, "ωB97M-V": 1.56}], "agreement": {"margin": 0.03, "all methods but RPBE": {"on_each_member's_sign": {"agree": 2, "disagree": 0}, "on_each_pair's_order": {"agree": 1, "disagree": 0}}, "all methods": {"on_each_member's_sign": {"agree": 1, "disagree": 1}, "on_each_pair's_order": {"agree": 1, "disagree": 0}}, "HSE06-D3(BJ) against r²SCAN+rVV10": {"on_each_member's_sign": {"agree": 2, "disagree": 0}, "on_each_pair's_order": {"agree": 1, "disagree": 0}, "mean_difference": -0.14, "mean_absolute_difference_as_percent_of_the_mean_size": 14.2, "mean_absolute_difference_in_changes_between_members_as_percent_of_their_mean_size": 14.2}, "rev-vdW-DF2 against r²SCAN+rVV10": {"on_each_member's_sign": {"agree": 2, "disagree": 0}, "on_each_pair's_order": {"agree": 1, "disagree": 0}, "mean_difference": 0.035, "mean_absolute_difference_as_percent_of_the_mean_size": 14.6, "mean_absolute_difference_in_changes_between_members_as_percent_of_their_mean_size": 14.6}, "ωB97M-V against r²SCAN+rVV10": {"on_each_member's_sign": {"agree": 2, "disagree": 0}, "on_each_pair's_order": {"agree": 1, "disagree": 0}, "mean_difference": -0.11, "mean_absolute_difference_as_percent_of_the_mean_size": 10.6, "mean_absolute_difference_in_changes_between_members_as_percent_of_their_mean_size": 10.6}, "RPBE against r²SCAN+rVV10": {"on_each_member's_sign": {"agree": 1, "disagree": 1}, "on_each_pair's_order": {"agree": 1, "disagree": 0}, "mean_difference": 0.33, "mean_absolute_difference_as_percent_of_the_mean_size": 85.8, "mean_absolute_difference_in_changes_between_members_as_percent_of_their_mean_size": 85.8}}}]}